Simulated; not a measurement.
{"formula": "Bi3PS3", "space_group": "P2_1/m", "property": "surface energy and band edges", "of": {"face": "(1 0 0)", "termination": "S, with Bi at 0.45 Å beneath it as cut"}, "method": {"name": "r²SCAN+rVV10 on a slab, with HSE06 for the band edges that are marked so", "program": "dft", "known_error": "In our tests on ten faces, ionisation energies were on average 0.4 eV off in HSE06 and 0.8 in r²SCAN, and up to 1.1 and 1.7 too low (MgO), and seven faces' affinities 0.3 and 0.4 eV off on average, and up to 0.9 and 1.2; the surface energy is untested."}, "notes": ["The band edges are the crystal's own, and leave out the face's states in the gap.", "Layers, chains or molecules can stay where the learned potential left them, with forces under the limit, so the outer atoms' moves are unsure.", "The cut breaks 8.6 Bi–S (2.99 Å) bonds per nm², besides 4.3 Bi–S (3.29 Å) contacts, for the two new faces together.", "The slab is bare and stoichiometric. A learned potential (PET-OMat) chose its cut and starting positions, from which r²SCAN+rVV10 relaxed it, with its middle held. A reconstruction may have been missed.", "The remaining notes are on the crystal's structure and ground state.", "Without spin–orbit coupling, the gap in r²SCAN+rVV10 of a compound of Pb, Bi or Po can be far wider than the real one, as it is in PbTe and Bi₂Te₃.", "With spin–orbit coupling a gap in r²SCAN+rVV10 is usually too narrow, so it needn't be nearer the real one than the gap without."], "caution": "Some of these results are doubtful; see the notes after them.", "values": {"surface_energy_J_per_m2": 0.35, "ionisation_energy_eV": 5.24, "electron_affinity_eV": 4.59, "ionisation_energy_hse06_eV": 5.35, "electron_affinity_hse06_eV": 4.53, "gap_at_face_eV": 0.49, "empty_surface_states_below_conduction_bottom_eV": 0.17, "tensile_surface_stress_averaged_over_directions_N_per_m": 0.6, "outer_atoms_move_out_from_slab_middle_A": {"S": -0.07}}, "structure": {"cell": {"a": 8.073, "b": 4.076, "c": 11.437, "beta": 99.78}, "sites": [["Bi", "2e", 0.0944, 0.25, 0.3549], ["Bi", "2e", 0.2275, 0.25, 0.8982], ["Bi", "2e", 0.5968, 0.25, 0.3552], ["P", "2e", 0.1687, 0.25, 0.6498], ["S", "2e", 0.0255, 0.25, 0.1279], ["S", "2e", 0.5409, 0.25, 0.124], ["S", "2e", 0.6688, 0.25, 0.6258]], "relaxed_in": "r²SCAN+rVV10", "starting_structure": "a calculated one from the Alexandria database", "slab": {"atoms": 42, "thickness_A": 23.9, "surface_cell": {"a": 4.08, "b": 11.44, "gamma": 90.0}}}, "ground_state": {"method": "r²SCAN+rVV10", "program": "dft", "energy_above_hull_meV_per_atom": 71, "magnetic_order": "none"}, "notes_on_the_results": {"notes": ["The values leave out spin–orbit coupling, which takes the crystal's gap from 0.66 to 0.00 eV, and can move both band edges. If it inverts the bands, the real face may have states that cross the gap.", "The remaining notes are on the crystal's structure and ground state.", "The crystal's relaxation moved far from the starting structure."]}, "run_times": {"this_property": ["The learned potential PET-OMat, first guess at the structure, which DFT may not use (14 atoms): 12 s on 4 vCPUs (AMD EPYC).", "The learned potential PET-OMat, screening and relaxations of candidate slabs, 3 runs (at most 128 atoms): from 47 s (1 face) to 3.5 min (16 faces) on 16 vCPUs (AMD EPYC), summing to 5.3 min.", "r²SCAN+rVV10 relaxation in a fixed cell, 8 runs (cell with vacuum): from 21 s (14 atoms, 18 k-points, 6 steps) to 77 s (42 atoms, 12 k-points, 9 steps) on 16 vCPUs (Intel Xeon), summing to 5.0 min.", "r²SCAN+rVV10 single point, 4 runs (14 atoms, cell with vacuum): from 14 s (8 k-points) to 25 s (28 k-points) on 4 vCPUs (Intel Xeon), summing to 79 s.", "r²SCAN+rVV10 single point, 11 runs: from 7 s (14 atoms, 84 k-points) to 57 s (42 atoms, 21 k-points, cell with vacuum) on 16 vCPUs (Intel Xeon), summing to 4.0 min.", "r²SCAN+rVV10 single point with band energies, 4 runs (cell with vacuum): from 45 s (28 atoms, 28 k-points, bands at 26 k-points) to 77 s (42 atoms, 21 k-points, bands at 21 k-points) on 16 vCPUs (Intel Xeon), summing to 3.7 min.", "r²SCAN+rVV10 single point with band energies, 2 runs (14 atoms, 48 k-points, bands at 1 k-point): 53 s each on 4 vCPUs (Intel Xeon).", "HSE06 single point with band energies (14 atoms, 48 k-points, bands at 5 k-points): 52 s on 16 vCPUs (Intel Xeon).", "HSE06 single point, 4 runs (8 k-points, cell with vacuum): from 21 s (14 atoms) to 2.2 min (28 atoms) on 16 vCPUs (Intel Xeon), summing to 4.8 min.", "Together these used 6.5 vCPU-hours.", "These runs were for 4 cuts of its faces together."]}}